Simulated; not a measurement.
{"fragment": "H", "formula": "H", "face": "γ-TiAl(110)", "about": "Part of a network of reactions for the thermal atomic layer deposition of TiAl on itself. The slab was cut from the crystal at rev-vdW-DF2's lattice (a = 2.808, c = 4.064 Å), and is 8.4 Å thick, with its lowest 57% of atoms held and Al outermost. Its indices are those of the usual four-atom cell, whose a is √2 times that one. In rev-vdW-DF2 it had the lowest surface energy, by only 1 to 3%, of 8 endings of 5 low-index faces that aren't polar, each in its smallest cell, at chemical potentials midway between those of the film's equilibria with its two neighbouring solids. In rev-vdW-DF2's tests of this slab with Cl, CO and an adatom, a finer k-mesh than the energies' moved an energy of adsorption by up to 0.02 eV (1.3%), a wider cell (where the site was the same) by 0.02 eV (1.4%), and more held layers by 0.09 eV (6.0%), where the percentages are of those energies' mean size. The film is taken to be this form of the crystal, though it may grow in another, or be amorphous. The clean slab has no moment in rev-vdW-DF2, but r²SCAN+rVV10 has a magnetic state that is 5 meV an atom lower, which isn't used.", "method": "Plane-wave PAW DFT. rev-vdW-DF2 made the structures and vibrations, from starts that learned potentials proposed, and r²SCAN+rVV10, optB88-vdW and RPBE are single points on those structures. optB88-vdW is close kin to rev-vdW-DF2, so their agreement shows little, and RPBE has no dispersion, so it binds large fragments too weakly. A star marks what is adsorbed. Each fragment is alone in its cell on a clean face, where a film that grows is crowded and rough. Energies are electronic, with no zero-point energy unless they say so. The slab is Al48Ti36, with its lowest 48 atoms held, in a cell of 1.37 nm² by 22.5 Å, with a dipole correction. Its k-mesh is 2×2 shifted for structures and 3×3 for energies, which are extrapolated from a Gaussian smearing of 0.2 eV. Each energy had a search for lower electronic states. rev-vdW-DF2's also tested for a magnet, and the other methods have spin only where it found one. Free molecules and solids were relaxed in rev-vdW-DF2 too, in cells and meshes of their own, and each method has one cutoff for them and the slab. Atoms count as bonded within 1.22 times the sum of their covalent radii plus 0.1 Å, and hollows of different stacking aren't told apart. Wavenumbers are with the slab held still, so by the reduced mass the stretch of a bond to one of its atoms is too low, by up to about half where that atom is much the lighter.", "search": "The learned potential PET-MAD relaxed 32 starts, which were made by docking it at random sites. Another learned potential relaxed 48 more starts. DFT relaxed 2 of the proposed structures.", "known_errors": ["Against 9 binding energies of H, O and small molecules on Ru, Rh and Ir, derived from measurements, the mean absolute error was 0.33 eV (29% of the mean size) in rev-vdW-DF2, 0.49 (43%) in r²SCAN+rVV10, 0.33 (29%) in optB88-vdW and 0.29 (25%) in RPBE. In rev-vdW-DF2, all of them were too strong. RPBE's error is mostly that of NH₃ and two alkanes, which it binds too weakly or not at all. In rev-vdW-DF2, 7 differences between them of over 0.2 eV (0.61 on average) were 25% off, and 100% had the right sign. So rev-vdW-DF2 missed our pass mark (0.2 eV and 25%, with differences under 50% off and 85% right in sign). Trends between faces are barely tested. No measured case had a halogen, a precursor or a large ligand, or was on Mo or a compound.", "A random 75 early fragments were searched again, about three times as hard and from another seed. In rev-vdW-DF2 that found a state over 0.1 eV lower (3% of a mean formation energy) in 6 of them, by at most 0.8 eV. The larger ones among them had had about 50 to 65 starts on PET-MAD, where later ones have 112."], "formation_energy_eV": {"reaction": "0.5 H2(g) → H*", "rev-vdW-DF2": -0.57, "r²SCAN+rVV10": -0.64, "optB88-vdW": -0.55, "RPBE": -0.4, "range": "0.24 eV, 44% of their mean size (0.09 eV without RPBE)", "signs": "agree"}, "in_rev-vdW-DF2": {"bonded": "H to 1 Al and 2 Ti", "bonds_to_the_slab_Å": {"H1–Al(s)": [1.89], "H1–Ti(s)": [1.91, 1.91]}, "bader_charge_e": -0.81, "work_function_eV": {"clean": 4.29, "with_it": 4.25}, "d_band_centre_of_the_bonded_atoms_when_clean_eV": 1.13, "largest_move_of_a_slab_atom_Å": 0.14, "wavenumbers_cm-1": "606 1010 1229", "structure_Å": "H1 0.00 0.00 0.01; Ti(s) 0.25 -1.38 -1.30; Ti(s) 0.25 1.38 -1.30; Al(s) -1.89 0.00 0.03"}, "run_times": ["a search for a fragment's poses with the learned potential PET-MAD (85 atoms): 54 s on 16 vCPUs (AMD EPYC).", "relaxations with a learned potential, and not DFT (85 atoms): 3 s on one shared H100.", "rev-vdW-DF2 relaxation of a slab, 3 runs (84 to 85 atoms): 24 to 148 s each on 16 vCPUs (AMD EPYC, Intel Xeon).", "rev-vdW-DF2 single point on a slab, with a search for lower electronic states, 3 runs (84 to 85 atoms): 16 to 273 s each on 16 vCPUs (AMD EPYC).", "r²SCAN+rVV10 single point on a slab, with a search for lower electronic states, 2 runs (84 to 85 atoms): 80 to 122 s each on 16 vCPUs (AMD EPYC).", "optB88-vdW single point on a slab, with a search for lower electronic states, 2 runs (84 to 85 atoms): 35 to 40 s each on 16 vCPUs (AMD EPYC).", "RPBE single point on a slab, with a search for lower electronic states, 2 runs (84 to 85 atoms): 23 to 121 s each on 16 vCPUs (AMD EPYC, Intel Xeon).", "rev-vdW-DF2 force constants of an adsorbate by finite differences in the DFT code (85 atoms): 213 s on 16 vCPUs (Intel Xeon)."]}